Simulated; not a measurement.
{"formula": "Ba3Zn5In2O11", "space_group": "F-43m", "property": "Seebeck coefficient against doping and temperature", "of": {"carriers": "electrons"}, "method": {"name": "Boltzmann equation at a constant relaxation time, on r²SCAN's bands with spin–orbit coupling", "program": "The DFT code and BoltzTraP2 26.3.1", "known_error": "In our only tests with gaps over 1 eV in r²SCAN, on three oxides and TiCoSb, whose gaps reach 2.2 eV, it fell short of all 14 measured coefficients, typically by a third."}, "notes": ["BoltzTraP2 interpolated the bands from 35 k-points that symmetry leaves distinct, and misses further points near the edges by about 2 meV.", "Each mass is that of one parabolic band with as many electrons and the same conductivity or Seebeck coefficient.", "While one sign of carrier conducts, the coefficient depends on how the relaxation time changes with energy, and not on its length. The second set of values has scattering in proportion to the density of states, which in doped crystals missed measurements by more, nearly always falling short, and sometimes had the wrong sign.", "The highest power factor is sought among the dopings of 10¹⁷ to 10²¹ per cm³ that give the coefficient the carriers' own sign, and leave the Fermi level within 0.5 eV of the gap.", "Doping only moves the Fermi level in the static crystal's bands, which is crude at 10²¹ per cm³. Phonon drag and polarons are left out, and whether the crystal can be so doped or so heated isn't calculated.", "The remaining notes are on the crystal's structure and ground state.", "The gap of an oxide of Zn, Cd, In or tetravalent Sn in r²SCAN is often half the real one."], "caution": "Some of these results are doubtful; see the notes after them.", "values": {"net_doping_per_cm3": [1e+18, 1e+19, 1e+20, 1e+21], "seebeck_coefficient_microvolt_per_K": {"300 K": [-331, -150, -41, null], "600 K": [-422, -230, -80, null], "900 K": [-476, -282, -114, null]}, "seebeck_coefficient_with_scattering_by_density_of_states_microvolt_per_K": {"300 K": [-281, -110, -22, null], "600 K": [-370, -182, -46, null], "900 K": [-422, -229, -70, null]}, "conductivity_over_relaxation_time_1e18_per_ohm_m_s": {"300 K": [0.097, 0.95, 8.5, null], "600 K": [0.093, 0.92, 8.3, null], "900 K": [0.089, 0.88, 8.1, null]}, "fermi_level_above_the_conduction_band_bottom_eV": {"300 K": [-0.03, 0.05, 0.26, null], "600 K": [-0.12, 0.01, 0.25, null], "900 K": [-0.23, -0.05, 0.23, null]}, "conductivity_mass_in_electron_masses": {"300 K": [0.29, 0.3, 0.33, null], "600 K": [0.3, 0.31, 0.34, null], "900 K": [0.32, 0.32, 0.35, null]}, "seebeck_mass_in_electron_masses": {"300 K": [0.28, 0.28, 0.3, null], "600 K": [0.29, 0.29, 0.3, null], "900 K": [0.29, 0.29, 0.3, null]}, "highest_power_factor_over_relaxation_time_1e10_W_per_m_K2_s": {"300 K": 2.2, "600 K": 6.0, "900 K": 11}, "doping_at_that_power_factor_per_cm3": {"300 K": 1e+19, "600 K": 4e+19, "900 K": 7e+19}, "seebeck_coefficient_at_that_power_factor_microvolt_per_K": {"300 K": -130, "600 K": -135, "900 K": -137}, "gap_of_these_bands_eV": 2.28}, "structure": {"cell": {"a": 13.357}, "sites": [["Ba", "24f", 0.2061, 0, 0], ["Zn", "16e", 0.4169, 0.4169, 0.4169], ["Zn", "24g", 0.0818, 0.25, 0.25], ["In", "16e", 0.6651, 0.6651, 0.6651], ["O", "4a", 0, 0, 0], ["O", "4b", 0.5, 0.5, 0.5], ["O", "16e", 0.1584, 0.1584, 0.1584], ["O", "16e", 0.8315, 0.8315, 0.8315], ["O", "48h", 0.1656, 0.1656, 0.5024]], "relaxed_in": "r²SCAN", "starting_structure": "a measured one from the Crystallography Open Database"}, "ground_state": {"method": "r²SCAN", "program": "dft", "energy_above_hull_meV_per_atom": 0, "magnetic_order": "none"}, "notes_on_the_results": {"notes": ["The bands have a gap of 2.28 eV, against a gap of 2.29 eV without spin–orbit coupling.", "Within 0.3 eV of their bottom, the conduction bands have minima at Γ (one valley).", "A null Seebeck coefficient at one doping is where the Fermi level would lie over 0.5 eV beyond the gap, which wasn't calculated."]}, "run_times": {"this_property": ["r²SCAN+SOC single point with band energies, 3 runs (42 atoms, 16 k-points): from 28 s (bands at 10 k-points) to 3.5 min (bands at 41 k-points) on 16 vCPUs, summing to 4.8 min.", "BoltzTraP2, band interpolation and Boltzmann transport (42 atoms, 54 bands, 35 irreducible k-points): 6 s on 4 vCPUs (Intel Xeon).", "BoltzTraP2, band interpolation and search for valleys (42 atoms, 54 bands, 35 irreducible k-points): 2 s on 4 vCPUs (Intel Xeon).", "Together these used 77 vCPU-minutes."]}}